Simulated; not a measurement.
{"formula": "CeAuCd", "space_group": "P-62m", "property": "magnetic moments under pressure", "method": {"name": "r²SCAN, from cells of slightly less and more volume with the shape and atoms relaxed, at 0 K", "program": "dft", "known_error": "In our tests of r²SCAN on three strongly magnetic metals, the net moment's fall with pressure was within 12% of the measured one in two of them, but three times too small in YFe₂, and in 29 crystals whose d ln m/d ln V was 1 or more, another meta-GGA found no magnetic order in half, and typically differed by a factor of two in the rest."}, "notes": ["The values leave out spin–orbit coupling.", "The remaining notes are on the crystal's structure and ground state.", "r²SCAN leaves the 4f electron of trivalent Ce at the Fermi level, which can make an insulator a metal. A partly filled 4f shell has several states in r²SCAN, and a calculation can end in one that is up to 0.1 eV per atom above the lowest.", "r²SCAN can give a metal moments that are too large, or that the real one lacks, and can choose the wrong order."], "caution": "Some of these results are doubtful; see the notes after them.", "values": {"log_moment_slope_with_log_volume": 0.83, "hydrostatic_bulk_modulus_GPa": 72.7}, "structure": {"cell": {"a": 7.917, "c": 4.074}, "sites": [["Ce", "3f", 0.4085, 0, 0], ["Au", "1a", 0, 0, 0], ["Au", "2d", "1/3", "2/3", 0.5], ["Cd", "3g", 0.7467, 0, 0.5]], "relaxed_in": "r²SCAN", "starting_structure": "a measured one from the Crystallography Open Database"}, "ground_state": {"method": "r²SCAN", "program": "dft", "energy_above_hull_meV_per_atom": 0, "magnetic_order": "ferromagnetic", "kind_of_order_is_decided_in_this_method": false}, "notes_on_the_results": {"notes": ["With 2% less and more volume (steps of 0.02 in ln V), and the shape and atoms relaxed, in the same magnetic order, the pressure changes by +1.52 and −1.39 GPa, which is a bulk modulus of 72.7 GPa. Each 1% of volume changes a by 0.30% and c by 0.41%.", "The integral of the spin density's size, which is 0.42 μB per atom, changes by −1.72% when squeezed and by +1.58% when stretched, so d ln m/d ln V is 0.83. The net moment changes by −0.021 and +0.019 μB per formula unit.", "Its elastic constants didn't settle whether the structure is mechanically stable, and these results are for it with its symmetry kept.", "The remaining notes are on the crystal's structure and ground state.", "Learned potentials relaxed some other structures of this formula and put them higher, and DFT didn't calculate them, so one may still be lower.", "The magnetic order is undecided, since the lowest states are too close to rank with confidence.", "Spin–orbit coupling takes the ground state's density of states at the Fermi level from 0.85 to 1.56 per eV per atom. So large a change may come from a sharp peak, and is then unreliable."]}, "run_times": {"this_property": ["r²SCAN relaxation in a fixed cell, 5 runs (9 atoms, 588 k-points, spin-polarised): from 2.0 min (1 step) to 4.5 min (4 steps) on 16 vCPUs (AMD EPYC), summing to 16 min."]}}